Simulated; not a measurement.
{"formula": "SrPdCu2Si", "space_group": "Imm2", "property": "band gap", "method": {"name": "HSE06, without phonons or spin–orbit coupling", "program": "dft", "known_error": "In our tests HSE06 closed several narrow gaps, of up to 0.3 eV, and an optical one of 0.75 eV. A zero can also be false where the real crystal has a lower symmetry."}, "values": {"band_gap_eV": 0.0}, "structure": {"cell": {"a": 4.383, "b": 4.351, "c": 9.442}, "sites": [["Sr", "2a", 0, 0, 0], ["Pd", "2b", 0, 0.5, 0.2467], ["Cu", "2a", 0, 0, 0.3898], ["Cu", "2b", 0, 0.5, 0.7432], ["Si", "2a", 0, 0, 0.6414]], "relaxed_in": "r²SCAN", "starting_structure": "a calculated one from the Alexandria database"}, "ground_state": {"method": "r²SCAN", "program": "dft", "energy_above_hull_meV_per_atom": 130, "band_gap_eV": 0.0, "magnetic_order": "none"}, "run_times": {"this_property": ["HSE06 single point with band energies (5 atoms, 6×6×6 k-mesh, bands at 7 k-points): 22 s on 16 vCPUs (Intel Xeon)."]}}